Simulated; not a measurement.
{"formula": "CeMgGa", "space_group": "P-62m", "property": "plasma frequency and Fermi velocity", "method": {"name": "r²SCAN", "program": "The DFT code and BoltzTraP2 26.3.1", "known_error": "In our tests on 28 metals, its plasma frequencies missed the measured ones by 13% in the median and were mostly too high, most of all in the magnets Fe and FeSn, at 1.7 and 2.6 times the measured."}, "notes": ["BoltzTraP2 interpolated the bands from 288 irreducible k-points. The sums over the Fermi surface are at 300 K, without spin–orbit coupling. The plasma frequency is Drude's, unscreened. All electrons are taken to have one mean free path λ, which isn't calculated. Correlations that make electrons heavier are left out.", "These are the figures of the magnetic order that is given, and can change much with that order.", "Where Ce's 4f states lie at the Fermi level, their correlation can make the real velocity and plasma frequency far lower.", "The remaining notes are on the crystal's structure and ground state.", "r²SCAN leaves the 4f electron of trivalent Ce at the Fermi level, which can make an insulator a metal. A partly filled 4f shell has several states in r²SCAN, and a calculation can end in one that is up to 0.1 eV per atom above the lowest.", "r²SCAN can give a metal moments that are too large, or that the real one lacks, and can choose the wrong order."], "caution": "Some of these results are doubtful; see the notes after them.", "values": {"plasma_frequency_eV": 0.93, "rms_fermi_velocity_1e5_m_per_s": 2.78, "resistivity_times_mean_free_path_1e-16_ohm_m2": 169, "lowest_plasma_frequency_eV": 0.74, "highest_plasma_frequency_eV": 1.21, "resistivity_times_mean_free_path_along_best_axis_1e-16_ohm_m2": 110, "resistivity_times_mean_free_path_along_worst_axis_1e-16_ohm_m2": 231}, "structure": {"cell": {"a": 7.489, "c": 4.587}, "sites": [["Ce", "3f", 0.4235, 0, 0], ["Mg", "3g", 0.7583, 0, 0.5], ["Ga", "1a", 0, 0, 0], ["Ga", "2d", "1/3", "2/3", 0.5]], "relaxed_in": "r²SCAN", "starting_structure": "a measured one from the Crystallography Open Database"}, "ground_state": {"method": "r²SCAN", "program": "dft", "energy_above_hull_meV_per_atom": 0, "magnetic_order": "antiferromagnetic", "kind_of_order_is_decided_in_this_method": false}, "notes_on_the_results": {"notes": ["The plasma frequency is 0.74 eV in the ab plane and 1.21 along c, with a root mean square of 0.93. On their own k-mesh, these sums have 0.11 states per eV and atom at the Fermi level.", "The resistivity times λ is 231 × 10⁻¹⁶ Ω m² in the ab plane and 110 along c, with a harmonic mean of 169.", "In this method it has few carriers, whose number rests on a slight overlap of the bands, so these figures are only rough.", "The remaining notes are on the crystal's structure and ground state.", "The magnetic order is undecided, since the states that were compared may fill their orbitals differently."]}, "run_times": {"this_property": ["r²SCAN single point with band energies, 7 runs (18 atoms, 294 k-points, spin-polarised): from 2.0 min (bands at 48 k-points) to 5.7 min (bands at 320 k-points) on 16 vCPUs (AMD EPYC), summing to 28 min.", "BoltzTraP2, band interpolation and Boltzmann transport, 4 runs (18 atoms, 22 bands): from 4 s (48 irreducible k-points) to 7 s (120 irreducible k-points) on 4 vCPUs, summing to 22 s.", "Together these used 7.6 vCPU-hours."]}}